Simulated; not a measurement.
{"formula": "SrCaMn2O6", "space_group": "I-42m", "property": "piezoelectric response", "method": {"name": "r²SCAN+U (U = 1.7 eV on Mn), from the Berry phases and stresses of strained cells, the Born charges and the vibrations at Γ, at 0 K", "program": "dft", "known_error": "In our tests of r²SCAN on three crystals like wurtzite, d₃₃ was 2 to 20% from the measured one, and a soft crystal's coefficients, or those whose electrons' and atoms' parts largely cancel, can be much further off; none of those tests was on a magnet."}, "notes": ["The remaining notes are on the crystal's structure and ground state.", "In our tests on oxides, the gap in r²SCAN with a U missed measured ones by 0.5 eV on average, and was about as often too wide as too narrow.", "r²SCAN+U can choose the wrong magnetic order, or give one to a crystal that really has none."], "caution": "The crystal's structure or ground state is in some doubt; see the notes after the results.", "structure": {"cell": {"a": 5.289, "c": 7.616}, "sites": [["Sr", "2a", 0, 0, 0], ["Ca", "2b", 0, 0, 0.5], ["Mn", "4d", 0, 0.5, 0.25], ["O", "4c", 0, 0.5, 0], ["O", "8i", 0.2106, 0.2106, 0.2585]], "relaxed_in": "r²SCAN+U (U = 1.7 eV on Mn)", "starting_structure": "a calculated one from the Materials Project"}, "values": {"largest_longitudinal_e_C_per_m2": null, "largest_longitudinal_d_pC_per_N": null, "largest_shear_d_pC_per_N": null, "size_of_hydrostatic_d_pC_per_N": null, "largest_longitudinal_g_mV_m_per_N": null, "largest_thickness_coupling_k2_percent": null, "largest_shear_thickness_coupling_k2_percent": null, "largest_clamped_film_e31f_C_per_m2": null, "largest_harvesting_figure_GPa": null, "e_C_per_m2": null, "d_pC_per_N": null}, "ground_state": {"method": "r²SCAN+U", "program": "dft", "energy_above_hull_meV_per_atom": 44, "magnetic_order": "antiferromagnetic"}, "notes_on_the_results": {"notes": ["No reliable coefficients were found. A vibration at Γ is imaginary, at 68i cm⁻¹, so in r²SCAN+U the crystal would distort, unless zero-point motion or heat holds it. The response to a strain is given only at a minimum. That vibration's kinetic energy is 92% O. Moving the atoms along the vibration at 68i cm⁻¹ would lower the space group to Cm or C2, or further, depending on how its components are combined.", "The remaining notes are on the crystal's structure and ground state.", "In rougher runs, whose k-points may differ, another magnetic order lies only 1.9 meV per Mn above the one that is given, and has a gap in r²SCAN+U that is about 0.3 eV narrower."]}, "run_times": {"this_property": ["r²SCAN+U finite-difference Γ-point phonons with their ground state (10 atoms, 200 k-points, spin-polarised): 5.5 min on 16 vCPUs (Intel Xeon).", "r²SCAN+U single point with Berry-phase polarisation (10 atoms, 7×7×7 k-mesh, spin-polarised): 32 s on 4 vCPUs (Intel Xeon).", "r²SCAN+U single point with Berry-phase polarisation, 12 runs (10 atoms, 7×7×7 k-mesh, spin-polarised): 13 to 28 s each on 16 vCPUs, summing to 4.4 min.", "HSE06 single point (10 atoms, 75 k-points, spin-polarised): 14 s on 16 vCPUs (Intel Xeon).", "HSE06 DFPT permittivity and Born charges with their ground state (10 atoms, 75 k-points, spin-polarised): 23 min on 16 vCPUs (Intel Xeon).", "PBEsol+U single point, 2 runs (10 atoms, spin-polarised): 14 s (5×5×5 k-mesh) and 24 s (7×7×7 k-mesh) on 4 vCPUs (Intel Xeon).", "PBEsol+U single point with band energies (10 atoms, 7×7×7 k-mesh, bands at 150 k-points, spin-polarised): 36 s on 16 vCPUs (Intel Xeon).", "PBEsol+U single point with band energies (10 atoms, 7×7×7 k-mesh, bands at 14 k-points, spin-polarised): 18 s on 4 vCPUs (Intel Xeon).", "PBEsol+U DFPT permittivity and Born charges with their ground state (10 atoms, 7×7×7 k-mesh, further k-points of its own for the field's response, spin-polarised): 62 s on 16 vCPUs (Intel Xeon).", "Together these used 9.5 vCPU-hours."]}}